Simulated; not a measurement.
{"formula": "LaCo2Ga", "space_group": "R-3m", "property": "Bader charges", "method": {"name": "r²SCAN, with Bader's analysis of the density", "program": "our DFT code", "known_error": "In our tests on over 100 crystals, our DFT code's and VASP's mean charges of an element differed by 0.01 e in the median, and by about 0.3 e at most, in perchlorates, where our DFT code's match a calculation with all the electrons."}, "notes": ["A Bader charge is not an oxidation state: in a salt it's usually smaller, and in an alloy it also counts how the atoms share the space.", "Our own script averages the atoms' charges, and gives any maximum of the density on a bond between two like atoms of a non-metal or metalloid to those atoms.", "Electrons between the atoms, as in an electride, count as an atom's unless the density has a maximum there.", "The remaining notes are on the crystal's structure and ground state.", "r²SCAN puts the magnetic metals Cr, Fe and Co too low in energy beside many of their compounds, so one that has been made can seem unstable, most of all where that element is among its competing phases.", "r²SCAN can give a metal moments that are too large, or that the real one lacks, and can choose the wrong order."], "structure": {"cell": {"a": 4.194, "c": 15.423}, "sites": [["La", "3a", 0, 0, 0], ["Co", "6c", 0, 0, 0.178], ["Ga", "3b", 0, 0, 0.5]], "relaxed_in": "r²SCAN", "starting_structure": "a calculated one from the Alexandria database"}, "values": {"mean_charges_e": {"La": 1.33, "Co": -0.46, "Ga": -0.41}, "mean_basin_volumes_Å3": {"La": 25.7, "Co": 16.4, "Ga": 19.8}}, "ground_state": {"method": "r²SCAN", "program": "our DFT code", "energy_above_hull_meV_per_atom": 99, "magnetic_order": "antiferromagnetic"}, "notes_on_the_results": {"notes": ["The remaining notes are on the crystal's structure and ground state.", "Another structure of this formula, one from Alexandria in space group Pmma, lies 46 meV per atom below the crystal."]}, "run_times": {"this_property": ["Our DFT code, r²SCAN single point with Bader charges (8 atoms, 1,728 k-points, spin-polarised): 42 s on 16 vCPUs (AMD EPYC)."]}}